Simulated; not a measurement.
{"formula": "MnTi2Te6", "space_group": "P-3m1", "property": "electric field gradients and quadrupole couplings", "method": {"name": "r²SCAN+rVV10", "program": "dft", "known_error": "In our tests on 74 crystals, none a known magnet or with a U, 83 quadrupole couplings lay typically 10% from the measured ones, but small ones can be far off, and in four salts with nearly degenerate d orbitals Fe's Mössbauer splittings were mostly 1.6 to 3 times too large."}, "notes": ["The gradients are for atoms at rest. Vzz is the tensor's principal value of largest size. A coupling is the size of eQVzz/h, for the isotope's tabulated quadrupole moment Q (Stone, IAEA, INDC(NDS)-0833, 2021). A site's number counts its element's sites in the structure's order.", "Spin–orbit coupling is left out, which can move the gradients at and beside Te. In our tests it moved some heavy elements' by next to nothing, and Bi's in Bi₂Se₃ by over half.", "The gradients are those of the magnetic state, whose order, uneven filling of the orbitals or slight distortion can give a site a gradient or an asymmetry that the structure's symmetry forbids. Where it makes a site's atoms differ, the largest is given. An NQR line leaves out the hyperfine field of that order, which would split it.", "The remaining notes are on the crystal's structure and ground state.", "r²SCAN+rVV10 can give a metal moments that are too large, or that the real one lacks, and can choose the wrong order."], "caution": "Some of these results are doubtful; see the notes after them.", "values": {"sites": {"Mn": {"Vzz_1e21_V_per_m2": -0.38, "asymmetry": 0.0, "Vzz_axis": "along c", "isotope": "55Mn", "quadrupole_coupling_size_MHz": 3.0, "highest_NQR_line_MHz": 0.901}, "Ti": {"Vzz_1e21_V_per_m2": -2.63, "asymmetry": 0.0, "isotope": "49Ti", "quadrupole_coupling_size_MHz": 15.7, "highest_NQR_line_MHz": 3.37}, "Te1": {"Vzz_1e21_V_per_m2": -3.7, "asymmetry": 0.0}, "Te2": {"Vzz_1e21_V_per_m2": -7.14, "asymmetry": 0.0}, "Te3": {"Vzz_1e21_V_per_m2": -7.26, "asymmetry": 0.0}}}, "structure": {"cell": {"a": 3.807, "c": 19.52}, "sites": [["Mn", "1a", 0, 0, 0], ["Ti", "2c", 0, 0, 0.3319], ["Te", "2d", "1/3", "2/3", 0.0795], ["Te", "2d", "1/3", "2/3", 0.4182], ["Te", "2d", "1/3", "2/3", 0.7544]], "relaxed_in": "r²SCAN+rVV10", "starting_structure": "a calculated one, made by putting other elements into a structure from the Materials Project or the Crystallography Open Database and relaxing it with the learned potential PET-OMat"}, "ground_state": {"method": "r²SCAN+rVV10", "program": "dft", "energy_above_hull_meV_per_atom": 10, "magnetic_order": "ferromagnetic", "kind_of_order_is_decided_in_this_method": false}, "notes_on_the_results": {"notes": ["At Mn, a coarser mesh of k-points changes the gradient by 16%.", "By Löwdin's projections, Mn's d orbitals hold 5.53 electrons, and dxy + dx²−y² − (dxz + dyz)/2 − dz² is −0.01, with z along the axis of Vzz. These counts move charge from anions to cations, so they compare only between sites with like neighbours, and to about 0.03 electron. A positive imbalance makes Vzz more positive, but uneven p orbitals, which aren't counted, often outweigh it.", "At Ti, Te1, Te2 and Te3, a coarser mesh of k-points may change the gradient by up to a quarter, or by 0.04 × 10²¹ V/m² where it is small.", "The remaining notes are on the crystal's structure and ground state.", "The crystal's relaxation moved far from the starting structure.", "The crystal's relaxation began in space group P3m1 with 9 atoms in the primitive cell, and ended within 0.03 Å of the higher symmetry of space group P-3m1.", "The magnetic order is undecided, since the lowest states are too close to rank with confidence."]}, "run_times": {"this_property": ["r²SCAN+rVV10 single point with electric field gradients, 2 runs (9 atoms, spin-polarised): 38 s (972 k-points) and 1.9 min (2,178 k-points) on 16 vCPUs (AMD EPYC).", "r²SCAN+rVV10 single point (9 atoms, 450 k-points, spin-polarised): 44 s on 16 vCPUs (AMD EPYC).", "Together these used 53 vCPU-minutes."]}}